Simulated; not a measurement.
{"formula": "CsAu5Ga9", "space_group": "P6_3/mmc", "property": "electric field gradients and quadrupole couplings", "method": {"name": "r²SCAN", "program": "dft", "known_error": "These runs use's own PAW data, which differ from the ground state's."}, "notes": ["The gradients are for atoms at rest. Vzz is the tensor's principal value of largest size. A coupling is the size of eQVzz/h, for the isotope's tabulated quadrupole moment Q (Stone, IAEA, INDC(NDS)-0833, 2021). A site's number counts its element's sites in the structure's order.", "Spin–orbit coupling is left out, which can move the gradients at and beside Au. In our tests it moved some heavy elements' by next to nothing, and Bi's in Bi₂Se₃ by over half."], "caution": "Some of these results are doubtful; see the notes after them.", "structure": {"cell": {"a": 7.669, "c": 12.269}, "sites": [["Cs", "2a", 0, 0, 0], ["Au", "4f", "1/3", "2/3", 0.0865], ["Au", "6h", 0.8092, 0.6184, 0.25], ["Ga", "6h", 0.1937, 0.3874, 0.25], ["Ga", "12k", 0.4613, 0.9226, 0.5959]], "relaxed_in": "r²SCAN", "starting_structure": "a calculated one from the Materials Project"}, "values": {"sites": {"Cs": {"Vzz_1e21_V_per_m2": -4.43, "asymmetry": 0.0, "isotope": "133Cs", "quadrupole_coupling_size_MHz": 0.368, "highest_NQR_line_MHz": 0.079}, "Au1": {"Vzz_1e21_V_per_m2": -1.7, "asymmetry": 0.0, "Vzz_axis": "along c", "isotope": "197Au", "quadrupole_coupling_size_MHz": 22.5, "highest_NQR_line_MHz": 11.2}, "Au2": {"Vzz_1e21_V_per_m2": 21.9, "asymmetry": 0.44, "Vzz_axis": "at right angles to c", "isotope": "197Au", "quadrupole_coupling_size_MHz": 290, "highest_NQR_line_MHz": 149}, "Ga1": {"Vzz_1e21_V_per_m2": -4.23, "asymmetry": 0.47, "isotope": "69Ga", "quadrupole_coupling_size_MHz": 17.5, "highest_NQR_line_MHz": 9.05}, "Ga2": {"Vzz_1e21_V_per_m2": -6.53, "asymmetry": 0.06, "isotope": "69Ga", "quadrupole_coupling_size_MHz": 27.0, "highest_NQR_line_MHz": 13.5}}}, "ground_state": {"method": "r²SCAN", "program": "dft", "energy_above_hull_meV_per_atom": 0, "magnetic_order": "none"}, "notes_on_the_results": {"notes": ["At Au1, a coarser mesh of k-points changes the gradient by 14%.", "By Löwdin's projections in the DFT code, Au1's d orbitals hold 9.54 electrons, and dxy + dx²−y² − (dxz + dyz)/2 − dz² is +0.04, with z along the axis of Vzz; Au2's d orbitals hold 9.54 electrons, and dxy + dx²−y² − (dxz + dyz)/2 − dz² is −0.10, with z along the axis of Vzz. These counts move charge from anions to cations, so they compare only between sites with like neighbours, and to about 0.03 electron. A positive imbalance makes Vzz more positive, but uneven p orbitals, which aren't counted, often outweigh it.", "The gradient at Au1 and Au2 is less sure than the known error says. Those of linear gold(I) were 11 to 38% too small, and those of square-planar gold(III) up to 1.9 mm/s off, most of all where the measured one is near zero.", "At Cs, Ga1 and Ga2, a coarser mesh of k-points may change the gradient by up to a quarter, or by 0.04 × 10²¹ V/m² where it is small."]}, "run_times": {"this_property": ["r²SCAN single point with electric field gradients (30 atoms, 245 k-points): 56 s on 4 vCPUs (Intel Xeon).", "r²SCAN single point with electric field gradients on a coarser k-mesh as a check (30 atoms, 144 k-points): 56 s on 4 vCPUs (Intel Xeon).", "r²SCAN single point (30 atoms, 196 k-points): 85 s on 16 vCPUs (Intel Xeon).", "Together these used 30 vCPU-minutes."]}}